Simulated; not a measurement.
{"formula": "Sr6Au3P", "space_group": "P2_1/c", "property": "orbital make-up of the electronic states", "method": {"name": "r²SCAN, with Löwdin's projections of the states", "program": "our DFT code", "known_error": "In our tests on 61 crystals, our DFT code and VASP agreed within 0.05 eV on a centre and 1 point on a share nine times in ten, but another choice of orbitals often changes a share by 10 to 60% of itself, and typically moves a centre by 0.1 eV, or by 0.3 for an early metal's d and 0.7 for a metal's p."}, "notes": ["Our DFT code projects the states on free atoms' orbitals, made orthogonal by Löwdin's method, and our own script averages over energy, so counts and shares are approximate.", "A shell's centre is the mean energy of the middle 80% of its filled states, over all its element's atoms, and its marks are the means around their 10% and 90% points. Its count includes its share of the bonds, so a formally empty shell has one too.", "Energies are from the Fermi level, and states are counted down to −12 eV, or −17 for P 3p. A shell may have gaps between its marks, so its centre is a mean and needn't be a level. Weight in a distant band can pull a mark far out, and the centre too.", "Densities of states are of both spins, and are converged to about 5%, except beside narrow peaks and in dips. Those at the Fermi level are averaged over about 0.1 eV, so beside a steep edge they take in its tail.", "The rest of the states lies in shells that aren't named, such as most elements' outer s, or in no orbital, as between the atoms. Most metals' empty p shells aren't projected on, so their neighbours' counts and shares take in part of that weight.", "The empty d shell of Sr is projected on for the shares, and not for the counts.", "The d shell of Sr is wide enough to take in part of the neighbours' states, so its weight at the Fermi level can be too high.", "These states are calculated without spin–orbit coupling, which would split Au 5d."], "values": {"filled_shells": {"Au 5d": {"electrons_per_atom": 9.9, "centre_eV": -4.52, "lower_mark_eV": -4.8, "upper_mark_eV": -4.3}, "P 3p": {"electrons_per_atom": 5.0, "centre_eV": -2.09, "lower_mark_eV": -2.4, "upper_mark_eV": -1.0}}, "states_at_the_fermi_level_per_eV_per_atom": 0.55, "mean_states_per_eV_per_atom_in_ranges_from_the_fermi_level": {"−1.5 to 0 eV": 0.4, "−0.3 to 0 eV": 0.63, "0 to 0.3 eV": 0.49, "0 to 1.5 eV": 0.76}, "shares_at_the_fermi_level_percent": {"Sr 4d": 56, "P 3p": 6, "Au 5d": 1, "the rest": 37}, "states_at_the_fermi_level_per_eV_per_atom_of_its_element": {"Sr 4d": 0.51, "Au 5d": 0.021, "P 3p": 0.33}}, "structure": {"cell": {"a": 7.603, "b": 8.293, "c": 13.391, "beta": 122.93}, "sites": [["Sr", "4e", 0.112, 0.1763, 0.4328], ["Sr", "4e", 0.2573, 0.6885, 0.4242], ["Sr", "4e", 0.4085, 0.0511, 0.2553], ["Au", "2a", 0, 0, 0], ["Au", "4e", 0.1879, 0.1065, 0.7357], ["P", "2d", 0.5, 0, 0.5]], "relaxed_in": "r²SCAN", "starting_structure": "a calculated one from the Alexandria database"}, "ground_state": {"method": "r²SCAN", "program": "our DFT code", "energy_above_hull_meV_per_atom": 76, "magnetic_order": "none"}, "notes_on_the_results": {"notes": ["Within 1.5 eV of the Fermi level the density of states, per eV and atom and averaged over about 0.1 eV, is highest (0.98) at +1.10 eV. Unaveraged, it is under 0.002, as in a gap or a very light band, from about −1.82 to −1.47 eV."]}, "run_times": {"this_property": ["Our DFT code, r²SCAN single point with density of states, 2 runs (20 atoms, 100 k-points, 432-point k-mesh for the density of states): 3.5 to 3.7 min each on 16 vCPUs (Intel Xeon).", "Of these, the runs added for the analysis of the shells (methods run: r²SCAN) used 59 vCPU-minutes.", "Of these, the runs added for the analysis of the Fermi level (methods run: r²SCAN) used 55 vCPU-minutes.", "A calculation may also rest on runs that weren't added for it."]}}